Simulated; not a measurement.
{"material": "bilayer CdI₂", "family": "bilayers of layered halides, oxides and other crystals", "design": {"layer": "CdI2"}, "joint": "bilayer CdI₂", "method": "Two layers in vacuum, at 0 K, with their atoms and lattice relaxed in r²SCAN+rVV10 (PAW, 500 eV, and 700 eV for the lattice). They are also pressed up to 1.2 Å closer and relaxed again, and the lower minimum is kept. Stiffnesses are those between the layers' centres of mass, with each plane of atoms free to move as a whole, and that for shear is the mean of two directions. The parted layers keep the joint's lattice. Where a crystal has two unlike gaps that alternate, only one is calculated. Band gaps are found on a k-mesh, where any spin–orbit shift is r²SCAN's, and any shift to HSE06 is interpolated from a mesh that may be coarser. Energies and forces have no spin–orbit coupling or dipole correction. No other stacking, magnetic order or charge-density wave is sought.", "check_against_measurements": {"summary": "The gap was compared with those of 43 bulk crystals (Crystallography Open Database), 36 of them with halogens outermost. On the 40 that gave a value it was 0.02 Å too wide on average, and 0.11 Å off in a change between two of them, against 1.0 Å for predicting none. Only three had gaps under 2 Å, which came out about 0.16 Å too narrow, and without them the error is 0.09 Å against 0.46. All but one had at most 8 atoms in a layer's cell, as only half of the list does. The comparison leaves out hydroxides, which are unchecked, and five layers with pnictogens outermost that had been compared earlier, one of which was 1.1 Å wider than its bulk crystal. The stiffnesses were compared with 13 crystals' each, nearly all from a bulk crystal's elastic constants or vibrations, which needn't be a bilayer's. A change in the shear stiffness was off by a factor of 2.3, against 2.7 for predicting none, and one in the normal stiffness by a factor of 2.6, which is no better than predicting none. Without that same pnictogen the factors are 1.5 and 1.9. The work of separation is unchecked.", "properties": {"gap between the layers": {"bar": "met", "least_change_taken_as_resolved": "0.35 Å"}}, "failed": {"normal stiffness": "an error in a change of 0.96 in the logarithm, against a bar of 0.25 and 0.88 for predicting no change"}}, "start": "The layers began as they lie in a measured crystal, of space group 186 (the Crystallography Open Database's entry 2106915; Jain and Trigunayat, Acta Crystallographica B 34, 2677, 1978). Their gap began at 3.42 Å. Once relaxed, they were pressed 1.2 Å closer and relaxed again, which led to the same energy, within 0.002 J/m².", "spins": "The calculation has no spin polarisation.", "k_mesh": [15, 15], "values": {"normal_stiffness_GPa_per_nm": 32.4, "breathing_mode_per_cm": 21.6, "breathing_mode_share_of_rigid_motion": 1.0, "shear_stiffness_GPa_per_nm": 8.2, "shear_modes_per_cm": [10.9, 10.9], "gap_between_outermost_nuclei_angstrom": 3.475, "nearest_atoms": "I–I", "nearest_distance_angstrom": 4.25, "work_of_separation_J_per_m2": 0.193, "rigid_pull_angstrom_and_J_per_m2": [[-0.361, 0.0314], [-0.181, 0.0067], [-0.001, 0.0], [0.179, 0.0047], [0.359, 0.0159], [0.539, 0.0305], [0.719, 0.0463], [0.899, 0.062], [1.079, 0.0768]], "one_layer_as_it_lies_in_the_joint": {"method": "HSE06 plus r²SCAN's spin–orbit shift", "band_gap_eV": 3.15}, "bilayer": {"method": "HSE06 plus r²SCAN's spin–orbit shift", "band_gap_eV": 3.07}}, "structure_before_relaxing": {"lattice_angstrom": [[4.24, 0.0, 0.0], [-2.12, 3.6719, 0.0], [0.0, 0.0, 25.92]], "symbols": ["Cd", "I", "I", "Cd", "I", "I"], "positions_angstrom": [[0.0, 2.448, 9.542], [0.0, 0.0, 11.254], [2.12, 1.224, 7.836], [0.0, 2.448, 16.378], [0.0, 0.0, 18.084], [2.12, 1.224, 14.671]], "layer": [0, 0, 0, 1, 1, 1]}, "structure": {"lattice_angstrom": [[4.2447, 0.0, 0.0], [-2.1223, 3.676, 0.0], [0.0, 0.0, 25.92]], "symbols": ["Cd", "I", "I", "Cd", "I", "I"], "positions_angstrom": [[0.0, 2.451, 9.502], [0.0, 0.0, 11.223], [2.122, 1.225, 7.78], [0.0, 2.451, 16.42], [0.0, 0.0, 18.141], [2.122, 1.225, 14.698]], "layer": [0, 0, 0, 1, 1, 1]}, "run_times": ["r²SCAN+rVV10 relaxation of the lattice in the DFT code, 2 runs (6 atoms): 137 to 163 s each on 4 vCPUs (AMD EPYC).", "r²SCAN+rVV10 relaxation, 3 runs (3 to 6 atoms): 8 to 11 s each on 4 vCPUs (AMD EPYC).", "r²SCAN+rVV10 single points, 6 runs (6 atoms): 67 to 400 s each on 4 vCPUs (AMD EPYC).", "r²SCAN+rVV10 band edges, 4 runs (3 to 6 atoms): 3 to 15 s each on 16 vCPUs (AMD EPYC, Intel Xeon).", "r²SCAN spin–orbit band edges, 2 runs (3 to 6 atoms): 13 to 87 s each on 16 vCPUs (AMD EPYC, Intel Xeon).", "HSE06 band edges, 2 runs (3 to 6 atoms): 12 to 86 s each on 16 vCPUs (AMD EPYC, Intel Xeon)."]}